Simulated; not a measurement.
{"film": "amorphous In₂O₃", "defect": "one H in an oxygen vacancy", "series": "Single H atoms in oxygen vacancies in amorphous In₂O₃, from site to site", "method": "Plane-wave PAW DFT in our DFT code, at the one k-point (¼, ¼, ¼) and at the film's own fixed lattice. r²SCAN found the structures, with the middle of a smooth cutoff at 330 eV in the searches and then at 540 eV. HSE06, DD-PBE0 and HISS are single points at those structures, at 510 eV. DD-PBE0 has 1/ε∞ = 0.243 of exact exchange, by the film's calculated ε∞, and HISS is a double range-separated hybrid. An even number of electrons was relaxed without spin, and then tested for a lower magnetic state in r²SCAN, but in the hybrids only at saddles with a narrow gap. \"HSE06, relaxed\" is no single point, but has each structure converged again in HSE06. At each charge DFT relaxed starting structures about the site, and for a full shell that stayed there a learned potential proposed more. The lowest form at the site was taken, which needn't be the lowest in the cell. Where hops were searched, it then settled, step by step, into any lower minimum that it reaches with its electrons kept, either over less than 0.2 eV or, if that minimum is no hop away, by a way no higher than its lowest hop. Values are for the settled form unless they say otherwise. Only forms with the H on metal were searched, and a hydroxyl beside trapped electrons may lie lower. Further electrons count as the defect's if a metal within 4.2 Å of the H has a good share of them, so their trap may be a new bond beside it. Some starts at −1 moved metals or an O by 1 to 3 Å to make room for one, and how fast such a form arises is unknown. The learned potential followed up only the first round of those starts, and only where that gave a new or lower form. A formation energy has the Fermi level at the conduction edge, counts O from ½O₂ and H from ½H₂ at rest, and has Kumagai and Oba's correction for a charge's images. A level (q/q′) is the Fermi level at which those charges tie. Levels are counted from the same method's conduction edge in the perfect cell, with its atoms at rest, so a negative one is in the gap and a positive one in the band. That edge is at Γ, from a 2×2×2 mesh. Electrons that spread over more than a quarter of the atoms are the band's, and give no value. Atoms' shares and charges, lengths and harmonic wavenumbers are r²SCAN's. A free energy adds the ideal gas and three modes for each atom that comes or goes, and no other change in the film's vibrations or edges. To see whether the glass itself had relaxed, each full shell's form was undone, with any missing O put back in the best of up to 25 holes. A form one hop away wasn't, and may include such a gain. It's the end of one of the lowest few hops, and others may end lower. In, Ga and Zn count as bonded to O within 2.65, 2.35 and 2.5 Å, and to H within 2.45, 2.2 and 2.25. A bond to O is broken or made if it passes that by 0.15 Å on both sides. Coordinates are in Å from the O, the vacant site, the H or the middle of two H.", "film's_making": "The film is modelled by 7 cubic, periodic and stoichiometric cells of 180 atoms, with no surface and no hydrogen of their own. A learned potential cooled each from a melt, at 30 K/ps from 1,900 to 700 K, at no pressure. Most compositions were cooled more slowly, but those like this one then tend to crystallise. 5 more of this film's cells were dropped for beginning to crystallise. r²SCAN relaxed the cells to zero pressure, though a cube keeps a shear stress of about 1 GPa, and aged them: it put a vacancy (neutral, and +2) or a proton at each O, or a hydride beside each metal atom, relaxed, undid that and relaxed again, and kept any form that was over 0.04 eV lower with no O–O or metal–metal bond. A wider search can still find lower ones. A sputtered or ALD film isn't made so, and its structure may differ.", "known_errors": "At 34 sites r²SCAN's search was repeated with twice the effort and another seed. Of their 60 forms, 49 kept their energy within 0.05 eV. Seven came out lower, by up to 0.4 eV (about 30% of r²SCAN's gap), and four higher, by up to 0.75. Forms in five compositions were relaxed again in cells eight times as large, in r²SCAN at the lower cutoff and with no new search. Some bare vacancies then gave their electrons to the band, and fell by 0.4 to 1.5 eV (30% of r²SCAN's gap or more), so the small cell can hold forms that a film wouldn't. They were all three neutral ones whose filled level lay within 0.3 eV of the conduction edge, three of 13 from there to 0.7, and seven of nine at +1 within 0.6, but none of 13 deeper forms. With electrons kept at the defect, 39 levels moved by 0.05 eV (root mean square; 4% of that gap), and 81 formation energies by 0.06, but 20 others, in which more than five atoms move over 0.5 Å, by 0.18 (15%). At the same structures, 16 r²SCAN levels differed in VASP by 0.04 eV, and 40 formation energies by 0.07 (root mean squares; 3 and 5% of the gap). From each method's conduction edge, 29 levels lay on average 0.57 eV higher in r²SCAN than in the RPA with G₀W₀'s edge, and 0.40 higher in HSE06 (19 and 14% of G₀W₀'s gap). DD-PBE0's and HISS's differed from the RPA's by 2 and 5% of it (root mean squares), though their gaps are 17% wider. Those tests were made before starts that rearrange the film were added at −1. With about twice the starts, that form's energy then stayed within 0.05 eV at 11 of 16 sites, fell at two, by up to 0.7 eV (about half of r²SCAN's gap), and rose at three, by up to 0.5. In cells eight times as large, 20 forms with two electrons trapped beside one H were relaxed again too. Five of the nine whose filled level lay over r²SCAN's conduction edge or within 0.3 eV of it gave them to the band, but none of 11 deeper ones. With their electrons kept, their levels moved by 0.05 eV (root mean square; 3% of r²SCAN's gap). ", "lab_check": "We found no measured thermodynamic level or formation energy of this defect in an amorphous film, so those and their trends with composition are unchecked. In crystalline ZnO, r²SCAN makes H on an O site a shallow donor, as is observed. Five of hydrogen's harmonic wavenumbers in crystalline ZnO and In₂O₃ were 5.3% from measured ones in r²SCAN (root mean square, with the stretches' anharmonicity taken out), which just misses our bar of 5%. This defect's two were 8% low and 5% high. HSE06's gap of amorphous InGaZnO₄ is 21% under measured ones, and DD-PBE0's and HISS's are 8 to 9% over.", "cell": {"atoms": "In72 O108", "side_Å": 13.46, "film's_density_g/cm³": 6.77}, "site": "cell 3, site 153 (In4), an O that was chosen at random, apart from its cell's others", "that_O_in_the_perfect_film": {"its_metals_(and_how_many_O_each_has)": "In at 2.10 Å (6 O), In at 2.18 Å (5 O), In at 2.21 Å (6 O), In at 2.22 Å (6 O)", "Bader_charge_e": -1.28, "electron's_potential_energy_over_the_mean_at_O_eV": -0.24, "atoms_within_3.5_Å_xyz": "O 0.00 0.00 0.00; In 0.37 2.07 -0.13; In 1.44 -0.56 1.53; In -2.14 0.01 0.56; In -0.03 -1.11 -1.92; O -2.05 -1.44 -1.17; O 0.90 1.30 2.29; O 1.88 0.18 -2.06; O -1.65 2.04 1.06; O -1.87 -1.69 1.66; O 1.10 -2.77 -1.28; O 3.07 -1.01 0.26; O -0.37 2.52 -2.13; O 0.99 -2.56 1.89; O -3.04 1.09 -1.12; O 2.52 2.37 -0.26"}, "cell's_gap_eV": {"r²SCAN": 0.95, "HSE06": 1.92, "DD-PBE0": 2.54, "HISS": 2.86, "HSE06, relaxed": 2.01}, "calculated_static_permittivity_in_the_correction": 15.9, "charges": [{"charge": "+1", "starting_structures": "28", "hydrogen_is": "H on metal", "hydrogen": [{"nearest_O_Å": 2.519, "its_metals": "In at 1.78 Å (4 O), In at 2.25 Å (5 O)", "Bader_charge_e": -0.37}], "from_the_chosen_site_Å": 0.34, "film's_change": {"furthest_move": "In by 1.80 Å", "move_over_0.5_Å": "5 In and 8 O", "bonds_broken": "9 In–O", "bonds_made": "9 In–O"}, "atoms_within_3.5_Å_xyz": "H 0.00 0.00 0.00; In 0.57 1.57 -0.60; In 1.28 -0.68 1.72; O -1.65 -1.61 1.01; O 0.80 1.27 2.09; O 1.49 0.22 -2.24; O -2.28 1.50 0.94; In -0.12 -1.21 -2.66; O 2.79 -0.95 0.08; O 0.88 -2.72 -1.60; O 0.92 -2.72 1.61; O -0.43 2.40 -2.36; In -0.98 2.41 2.22; O -0.27 3.46 0.22", "H's_wavenumbers_cm⁻¹": [1534, 756, 587], "formation_energy_eV": {"r²SCAN": 2.31, "HSE06": 2.19, "DD-PBE0": 2.47, "HISS": 2.75, "HSE06, relaxed": 2.22}, "of_which_the_images'_correction_in_r²SCAN_eV": 0.02, "to_add_for_a_free_energy_eV": {"note": "Those two gases can't be in equilibrium together. In H₂, water sets a far lower potential for O, which wasn't calculated."}}, {"charge": "0", "starting_structures": "2, of which 1 gave electrons to the conduction band", "hydrogen_is": "H on metal", "hydrogen": [{"nearest_O_Å": 2.64, "its_metals": "In at 1.80 Å (4 O)", "Bader_charge_e": -0.44}], "trapped_electrons": {"of_the_highest_filled_level": "In with 4 O has 23% (and gains 0.42 e), In with 5 O has 6% (and gains 0.15 e)", "closest_of_those_metals": "In–In at 3.29 Å, against 3.48 in the perfect film"}, "from_the_chosen_site_Å": 0.41, "film's_change": {"furthest_move": "O by 3.30 Å", "move_over_0.5_Å": "13 O and 5 In", "bonds_broken": "17 In–O", "bonds_made": "15 In–O"}, "trapped_electrons'_Kohn–Sham_level_eV": {"r²SCAN": 0.06, "HSE06": -0.33, "DD-PBE0": -0.91, "HISS": -0.82, "HSE06, relaxed": -0.3}, "formation_energy_eV": {"r²SCAN": 4.58, "HSE06": 4.61, "DD-PBE0": 4.61, "HISS": 5.18, "HSE06, relaxed": 4.5}}, {"charge": "−1", "starting_structures": "93, of which 82 gave electrons to the conduction band and 1 trapped their charge elsewhere in the film", "hydrogen_is": "H on metal", "hydrogen": [{"nearest_O_Å": 2.649, "its_metals": "In at 1.78 Å (4 O)", "Bader_charge_e": -0.43}], "trapped_electrons": {"of_the_highest_filled_level": "In with 4 O has 22% (and gains 0.73 e), In with 5 O has 7% (and gains 0.23 e), In with 5 O has 6% (and gains 0.20 e)", "closest_of_those_metals": "In–In at 3.03 Å, against 3.48 in the perfect film"}, "from_the_chosen_site_Å": 0.38, "film's_change": {"furthest_move": "O by 3.34 Å", "move_over_0.5_Å": "14 O and 7 In", "bonds_broken": "17 In–O", "bonds_made": "16 In–O"}, "atoms_within_3.5_Å_xyz": "H 0.00 0.00 0.00; In 0.83 1.46 -0.60; O 1.21 1.13 2.07; In 1.75 -0.81 1.90; O 1.73 0.06 -2.15; In 0.16 -1.30 -2.51; O -2.66 0.83 -1.34; O -0.20 3.13 0.35; O -1.69 -2.01 -1.80; In -0.69 2.18 2.26; O 3.14 -1.06 0.19; O -0.12 2.37 -2.40; O 1.24 -2.79 1.61", "H's_wavenumbers_cm⁻¹": [1530, 654, 503], "trapped_electrons'_Kohn–Sham_level_eV": {"r²SCAN": 0.06, "HSE06": -0.36, "DD-PBE0": -0.95, "HISS": -0.8, "HSE06, relaxed": -0.42}, "formation_energy_eV": {"r²SCAN": 4.94, "HSE06": 4.83, "DD-PBE0": 4.56, "HISS": 5.13, "HSE06, relaxed": 4.71}, "of_which_the_images'_correction_in_r²SCAN_eV": 0.08, "to_add_for_a_free_energy_eV": {"note": "Those two gases can't be in equilibrium together. In H₂, water sets a far lower potential for O, which wasn't calculated."}}], "level_(+1/−1)_from_the_conduction_edge_eV": {"r²SCAN": 1.31, "HSE06": 1.32, "DD-PBE0": 1.04, "HISS": 1.19, "HSE06, relaxed": 1.24}, "stable_charge_at_the_conduction_edge,_before_any_hop": {"r²SCAN": "+1", "HSE06": "+1", "DD-PBE0": "+1", "HISS": "+1", "HSE06, relaxed": "+1"}, "those_methods_agree_on_it": true, "formation_energy_of_this_site's_vacancy_with_no_H,_before_any_settling_elsewhere,_by_charge_eV": {"+2": {"r²SCAN": 1.63, "HSE06": 1.75, "DD-PBE0": 2.31, "HISS": 2.91, "HSE06, relaxed": 1.83}}, "energy_of_filling_it_from_H₂,_for_each_H,_with_electrons_at_the_conduction_edge_eV": {"from charge +2 to +1": {"r²SCAN": 0.69, "HSE06": 0.43, "DD-PBE0": 0.16, "HISS": -0.16, "HSE06, relaxed": 0.4}}, "notes": ["At charge +1, the film doesn't go back once the defect is undone, but in r²SCAN stays 0.67 eV over where it began.", "At charge 0, in r²SCAN, HSE06 and relaxed HSE06, the highest filled level lies over the conduction edge or within 0.6 eV of it, so in a larger cell the band may take its electrons.", "At charge −1, in r²SCAN, the highest filled level lies over the conduction edge or within 0.3 eV of it, so in a larger cell the band may take its electrons.", "At charge −1, the film doesn't go back once the defect is undone, but in r²SCAN stays 0.45 eV over where it began."], "note_on_the_runs": "A run of rough relaxations has up to four, with the time of all and the steps of the longest.", "run_times": ["rough r²SCAN relaxations of a search, in our DFT code, 21 runs (180 atoms): 66 to 894 s each on 8 vCPUs (AMD EPYC, Intel Xeon).", "relaxations with a learned potential, and not DFT (180 atoms): 5 s on one shared H100.", "rough r²SCAN relaxations of a search, in our DFT code, 31 runs (180 atoms): 143 to 2,340 s each on 4 vCPUs (AMD EPYC, AMD EPYC 9755, Intel Xeon).", "r²SCAN relaxation and single point, in our DFT code, 5 runs (180 atoms): 297 to 1,077 s each on 8 vCPUs (AMD EPYC, AMD EPYC 9755).", "single points in HSE06, DD-PBE0, HISS, with the search for lower states, in our DFT code, 2 runs (180 atoms): 48 to 51 s each on one H200.", "HSE06 relaxation and single point, in our DFT code, 2 runs (180 atoms): 25 to 27 s each on one H200.", "r²SCAN force constants by finite differences, in our DFT code, 3 runs (180 atoms): 294 to 397 s each on 8 vCPUs (AMD EPYC, AMD EPYC 9755).", "single points in HSE06, DD-PBE0, HISS, with the search for lower states, in our DFT code, 2 runs (180 atoms): 70 to 219 s each on one H100.", "HSE06 relaxation and single point, in our DFT code, 2 runs (180 atoms): 23 to 78 s each on one H100.", "the molecule O₂ in each method, in our DFT code (2 atoms): 53 s on one H200.", "the molecule H₂ in each method, in our DFT code (2 atoms): 69 s on one H200.", "r²SCAN relaxation and single point, in our DFT code (180 atoms): 14 s on one H200.", "single points in r²SCAN, HSE06, DD-PBE0, HISS, with the search for lower states, in our DFT code (180 atoms): 130 s on one H200.", "single points in HSE06, with the search for lower states, in our DFT code (180 atoms): 45 s on one H200."]}